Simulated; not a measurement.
{"formula": "Rb2Pt3NpO12", "space_group": "R-3m", "property": "magnetic ordering temperature, exchange couplings and magnons", "method": {"name": "r²SCAN linear response, with a classical Monte Carlo", "program": "The DFT code and UppASD 6.0.2"}, "notes": ["These values belong to the calculated collinear order, which may well not be the real one, and another order would have others.", "The spins are turned slightly, with all the electrons free to relax, and the energy is mapped on E = −Σ J e·e over pairs of unit vectors, so a positive J favours parallel spins.", "The model leaves out anisotropy, which can hold a collinear order against a small gain.", "The Curie–Weiss temperature is much rougher than an ordering temperature, and can have the wrong sign where couplings compete.", "A coupling's neighbours are the number of such pairs that an atom of its first site has, on average.", "An element's sites are numbered as they come in the structure.", "The values leave out spin–orbit coupling.", "The remaining notes are on the crystal's structure and ground state.", "Without a U, r²SCAN can turn an insulating oxide or halide with moments into a metal.", "r²SCAN can give a metal moments that are too large, or that the real one lacks, and can choose the wrong order."], "caution": "Some of these results are doubtful; see the notes after them.", "structure": {"cell": {"a": 7.136, "c": 18.541}, "sites": [["Rb", "6c", 0, 0, 0.3823], ["Pt", "9d", 0.5, 0, 0.5], ["Np", "3a", 0, 0, 0], ["O", "18h", 0.1322, 0.8678, 0.9376], ["O", "18h", 0.1363, 0.8637, 0.1906]], "relaxed_in": "r²SCAN", "starting_structure": "a calculated one from the Alexandria database"}, "values": {"curie_temperature_K": null, "mean_field_temperature_K": 177, "curie_weiss_temperature_K": 176, "model_keeps_the_order": false, "magnon_bandwidth_meV": null, "mean_spins_with_what_they_induce_μB": {"Pt": 1.0}, "chief_couplings": [{"pair": "Pt–Pt", "distance_Å": 3.57, "neighbours": 4, "J_meV": 13.1}, {"pair": "Pt–Pt", "distance_Å": 6.18, "neighbours": 4, "J_meV": -5.2}, {"pair": "Pt–Pt", "distance_Å": 7.14, "neighbours": 4, "J_meV": 3.0}, {"pair": "Pt–Pt", "distance_Å": 7.14, "neighbours": 2, "J_meV": 1.7}, {"pair": "Pt–Pt", "distance_Å": 7.43, "neighbours": 6, "J_meV": -0.04}, {"pair": "Pt–Pt", "distance_Å": 9.44, "neighbours": 8, "J_meV": 0.7}, {"pair": "Pt–Pt", "distance_Å": 10.7, "neighbours": 4, "J_meV": -3.0}, {"pair": "Pt–Pt", "distance_Å": 12.87, "neighbours": 8, "J_meV": 1.0}]}, "ground_state": {"method": "r²SCAN", "program": "dft", "energy_above_hull_meV_per_atom": 72, "magnetic_order": "ferromagnetic", "kind_of_order_is_decided_in_this_method": false}, "notes_on_the_results": {"notes": ["In this calculation it is an insulator, with a gap of 0.16 eV. That is judged on a k-mesh, between whose points so narrow a gap may close. The moment on O2 (0.31 μB) counts as induced, and not as a spin. Induced moments are by Hirshfeld's partitioning.", "All of one atom's couplings add up to: Pt +45.6 meV. The model fades them out between 7 and 14 Å, and each sum is of the faded ones, though the chief couplings are given whole.", "Cooled in UppASD, the model ends in another collinear order, 0.15 meV per spin below this order. That gain is 0.7% of the cooled state's energy. In that state the Pt–Pt pairs at 6.51 Å that are parallel in this order have a mean cosine of −1.00, and the Pt–Pt pairs at 7.43 Å that are parallel in this order have a mean cosine of −1.00.", "In a classical Monte Carlo (UppASD) the cooled state orders at 65 K, against 177 K in mean field. Since that state isn't the collinear order that was calculated, only the mean-field figure, which is nearly the same for both, is given as a value. In one direction its order has next to no stiffness, since its layers or chains are hardly coupled or since couplings cancel, and a lone layer or chain of such spins never quite orders. So the Monte Carlo's figure is only an estimate: the temperature at which the order spreads across the finite sample that was simulated, or across one of its layers. Whether and where the real crystal orders would depend on its anisotropy and on quantum fluctuations, which are left out.", "The response is on a k-mesh of 343 points, with a smearing of 0.1 eV. The DFT code warned that this smearing is too wide for a gap on that mesh, so the couplings may be far from those at 0 K.", "The remaining notes are on the crystal's structure and ground state.", "The magnetic order is undecided, since the lowest states are too close to rank with confidence.", "Spin–orbit coupling takes the ground state's density of states at the Fermi level from 0.09 to 0.18 per eV per atom."]}, "run_times": {"this_property": ["r²SCAN single point (18 atoms, 4×4×4 k-mesh, spin-polarised, light settings): 14 s on 4 vCPUs (AMD EPYC).", "r²SCAN single point with exchange couplings (18 atoms, 7×7×7 k-mesh, spin-polarised): 14 min on 16 vCPUs (Intel Xeon).", "UppASD, classical Heisenberg Monte Carlo temperature scan with the model's ground state (3 spins and 195 couplings per cell, supercells of some thousands of spins): 3.7 min on 2 vCPUs (AMD EPYC).", "Together these used 3.8 vCPU-hours."]}}